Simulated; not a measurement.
{"formula": "La3Cu3Bi4", "space_group": "I-43d", "property": "doping limits", "method": {"name": "r²SCAN+rVV10 supercells of the charged native defects, at one k-point, corrected for their size, and set against HSE06's band edges", "program": "VASP 6.6.1, with our DFT code for the band edges and the permittivity, and pydefect 0.10.1 for the correction", "known_error": "Where two crystals' limits differed by 0.75 eV or more, the one with the lower value had reached the higher measured carrier density in 26 of 26 p-type pairs, mostly against three oxides, and 36 of 47 n-type ones, and in wide gaps the limits can be too hopeful by 0.7 eV or more."}, "notes": ["A limit is the Fermi level at which the first of these native defects costs nothing, and says nothing of whether a dopant dissolves or is shallow.", "The remaining notes are on the crystal's structure and ground state.", "The ground state's band edges weren't searched for again with spin–orbit coupling, so its gap with that may be too wide. The ground state's two gaps alone don't show whether spin–orbit coupling has inverted the bands.", "With spin–orbit coupling a gap in r²SCAN+rVV10 is usually too narrow, unless the bands are inverted, so it needn't be nearer the real one than the gap without."], "caution": "The crystal's structure or ground state is in some doubt; see the notes after the results.", "values": {"host_band_gap_eV": 0.54, "p_type_limit_above_valence_band_eV": -0.5, "n_type_limit_below_conduction_band_eV": 0.21, "growth_for_these_limits": "the only one that competing phases leave"}, "structure": {"cell": {"a": 10.024}, "sites": [["La", "12a", 0.375, 0, 0.25], ["Cu", "12b", 0.875, 0, 0.25], ["Bi", "16c", 0.0805, 0.0805, 0.0805]], "relaxed_in": "r²SCAN+rVV10", "starting_structure": "a calculated one from the Materials Project"}, "ground_state": {"method": "r²SCAN+rVV10", "program": "our DFT code", "energy_above_hull_meV_per_atom": 8, "magnetic_order": "none"}, "notes_on_the_results": {"notes": ["The limits are from vacancies of La, Cu and Bi; interstitial La, Cu and Bi; the antisites Bi on La, Bi on Cu, La on Bi, La on Cu, Cu on Bi and Cu on La. Net charges are in brackets, with any spin. With its electrons paired, each is taken at its usual charges, or, if it has none, at growing charges of both signs, up to one that is too great for it, and beyond 4 only as far as its ions' full charges lead. Unpaired electrons are tried where one of those states has a level for them. A listed state needn't be the defect's stable one anywhere in the gap, and at a high charge may include carriers that the host traps beside it. The supercell has 60 atoms, and its images lie 10.0 Å apart. There, at one mean-value k-point, away from Γ, VASP relaxed 96 defect structures with PBEsol, and then, with r²SCAN+rVV10, each defect's best at each charge that it held. A relaxation stops, often at its first step in the second functional, once it is predicted to gain under 4 meV more in the first or 8 meV in the second, and that gain is counted. One that runs out of steps may have up to 50 meV left. The size correction (after Kumagai and Oba) uses a static permittivity of 28, from our DFT code's perturbation theory with r²SCAN. That functional gives this crystal a direct gap of only 0.49 eV, so the permittivity is a rough one, from a coarse k-mesh that avoids the points of high symmetry.", "Aligned by the mean electrostatic potential, HSE06's valence-band top lies 0.10 eV below r²SCAN+rVV10's, and its conduction-band bottom level with r²SCAN+rVV10's, whose gap is 0.43 eV with the supercell's settings. These values leave out spin–orbit coupling, which narrows the ground state's gap by 0.21 eV. The chemical potentials are bounded by the crystal's competing phases, calculated in our DFT code with r²SCAN+rVV10 at 0 K. Any lower form of its own formula is ignored. These energies put the crystal 8 meV per atom above its competing phases of other formulas, which is within the functional's error, so it is taken as level with them, which narrows the chemical potentials' range or fixes them.", "p-type limit: −0.50 eV, counted from the valence-band top into the gap, and so inside the band. Only with the Fermi level there would Bi on Cu (4+) cost nothing. This is with chemical potentials, counted from the elements at 0 K, of −2.56 eV for La, 0.00 eV for Cu and −0.05 eV for Bi, in equilibrium with elemental Cu, solid LaBi₂ from our own calculations and solid LaBi from the Materials Project. The limit depends on how stable solid LaBi₂ really is, for which only a predicted structure was used.", "In that growth, with the Fermi level at the valence-band top, the formation energies, in the order in which the donors would pin it, are 2.00 eV for Bi on Cu (4+), 1.74 eV for Bi on Cu (3+, spin 1/2), 1.63 eV for Bi on Cu (2+), 3.00 eV for the Bi vacancy (3+), 1.12 eV for interstitial Cu (+), 3.49 eV for interstitial Bi (3+), 5.15 eV for interstitial La (4+, spin 1/2), 2.59 eV for Cu on Bi (2+), 5.19 eV for La on Bi (4+, spin 1), 2.79 eV for the Bi vacancy (2+, spin 1/2), 4.74 eV for La on Bi (3+, spin 3/2), 3.49 eV for interstitial Bi (2+, spin 1/2), 5.40 eV for interstitial La (3+, spin 1), 2.06 eV for Bi on Cu (+, spin 1/2), 4.64 eV for La on Cu (2+), 4.72 eV for La on Bi (2+, spin 1), 2.55 eV for Cu on Bi (+, spin 1/2), 2.78 eV for the Bi vacancy (+), 3.58 eV for interstitial Bi (+), 4.75 eV for La on Bi (+, spin 1/2), 4.99 eV for La on Cu (+, spin 1/2) and 6.42 eV for interstitial La (+). Where a defect costs more at a greater charge, by these energies it never takes that charge with the Fermi level in the gap. Bi on Cu (4+) has 4 Bi at 3.07 to 3.10 Å and 4 La at 3.24 to 3.28 Å, where Cu had 4 Bi at 2.79 Å and 4 La at 3.07 Å.", "n-type limit: 0.21 eV, counted from the conduction-band bottom into the gap. With the Fermi level there, the Cu vacancy (−) costs nothing. This gap is too narrow, beside the method's error, to tell whether n-type doping is hindered. This is in the same growth.", "In that growth, with the Fermi level at the conduction-band bottom, the formation energies, in the order in which the acceptors would pin it, are −0.21 eV for the Cu vacancy (−), 1.40 eV for the La vacancy (3−), 2.53 eV for Cu on La (3−, spin 1/2), 1.69 eV for Bi on La (2−), 1.70 eV for the La vacancy (2−, spin 1/2), 2.12 eV for Cu on La (2−), 2.29 eV for Cu on Bi (2−), 3.88 eV for the Bi vacancy (3−), 1.30 eV for Bi on La (−, spin 1/2), 3.49 eV for the Bi vacancy (2−, spin 1/2), 2.28 eV for Cu on Bi (−, spin 1/2), 5.60 eV for La on Bi (2−), 3.27 eV for the Bi vacancy (−), 5.15 eV for La on Bi (−, spin 1/2) and 5.98 eV for interstitial Bi (−). Where a defect costs more at a greater charge, by these energies it never takes that charge with the Fermi level in the gap. Around the Cu vacancy (−), its 4 nearest Bi (at first 2.79 Å away) move by under 0.05 Å on average, and its 4 nearest La (at first 3.07 Å away) move about 0.1 Å inwards.", "Bi on La (2+), Bi on La (+), La on Bi (6+), La on Bi (5+), Cu on Bi (4+) and Cu on Bi (3+) are left out, since each doesn't hold that charge here, and takes electrons from the valence band or from distant atoms. Interstitial La (2+), interstitial Bi (3−), interstitial Bi (2−), Bi on La (4−), Bi on La (3−), La on Bi (4−), La on Bi (3−), Cu on Bi (4−) and Cu on Bi (3−) are left out, since each doesn't hold that charge here, and gives electrons to the conduction band or to distant atoms. Whether a defect holds a charge was tested only in PBEsol or r²SCAN, so a state that is left out might be held with the Fermi level between r²SCAN's band edge and HSE06's. The p-type limit lies beyond r²SCAN's own band edge, so such a state could pin the Fermi level sooner. A hole or an electron in a wide orbital that is made of a band's own states is taken to move with that band's edge from r²SCAN to HSE06. The formation energies above include that change, which is 0.21 eV for the Bi vacancy (3+), 0.10 eV for the Bi vacancy (2+, spin 1/2), 0.21 eV for interstitial Bi (3+), 0.10 eV for interstitial Bi (2+, spin 1/2), 0.01 eV for interstitial La (+), 0.21 eV for Bi on Cu (4+), 0.10 eV for Bi on Cu (3+, spin 1/2), 0.21 eV for La on Bi (2+, spin 1), 0.42 eV for La on Bi (4+, spin 1), 0.21 eV for La on Bi (3+, spin 3/2), 0.10 eV for La on Bi (+, spin 1/2), 0.42 eV for Cu on Bi (2+), 0.31 eV for Cu on Bi (+, spin 1/2), 0.01 eV for the Bi vacancy (3−) and 0.10 eV for the La vacancy (2−, spin 1/2).", "The remaining notes are on the crystal's structure and ground state.", "In r²SCAN+rVV10, a gap as narrow as this crystal's is often half the real one, or less."]}, "run_times": {"this_property": ["Our DFT code, r²SCAN single point, 2 runs (20 atoms): 20 s (3×3×3 k-mesh) and 39 s (5×5×5 k-mesh) on 4 vCPUs (AMD EPYC).", "Our DFT code, r²SCAN single point with band energies (20 atoms, 4×4×4 k-mesh, bands at 20 k-points): 22 s on 16 vCPUs (AMD EPYC).", "Our DFT code, r²SCAN single point with band energies, 2 runs (20 atoms): 52 s (4×4×4 k-mesh, bands at 9 k-points) and 57 s (32 k-points, bands at 4 k-points) on 4 vCPUs.", "Our DFT code, HSE06 single point with band energies (20 atoms, 3×3×3 k-mesh, bands at 1 k-point): 3.3 min on 16 vCPUs (AMD EPYC).", "Our DFT code, r²SCAN DFPT permittivity and Born charges with their ground state (20 atoms, 3×3×3 k-mesh): 76 s on one H100 GPU.", "Our DFT code, r²SCAN DFPT Γ-point phonons with their ground state (20 atoms, 3×3×3 k-mesh): 2.3 min on one H100 GPU.", "pydefect, finite-size charge corrections, 142 runs: 2 to 4 s each on 4 vCPUs, summing to 5.5 min.", "Its runs, timed or not, include those on the perfect crystal, and any on an element, but not those behind its hull of competing phases."]}}